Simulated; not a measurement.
{"material": "amorphous Sb₃₃Ge₂₇S₄₀", "family": "selector and phase-change alloys", "design": {"base": "Sb", "second": "Ge", "second_percent": 27, "third": "S", "third_percent": 40, "fourth": null, "fourth_percent": 0}, "nominal_atomic_percent": {"Ge": 27.0, "S": 40.0, "Sb": 33.0}, "method": "One cell of this glass, which learned potentials quenched from the melt and DFT then relaxed. One cell's values scatter about the glass's. The melts were cooled under a load, which was chosen to bring six trial glasses near their measured densities. So fast a quench leaves more disorder than a real glass has, and the composition may really crystallise or unmix. VASP then calculated the cells in r²SCAN+rVV10 at one k-point, without spin. A cell counts as relaxed if no force is over 0.15 eV/Å. A learned potential proposes how the ions follow a strain or a field, and directions in which it slides are pinned. That can leave one cell's modulus a fifth too high. The moduli are Voigt's averages, an upper bound. Neighbours are counted within 0.4 Å of the sum of their covalent radii but not across four-membered rings, and their means are over the atoms. The mean bond length averages each kind of bond's median. The formation energy is from the elements' crystals and molecules, whose runs had their own cutoff and k-meshes, with no correction. The electrons' responses are plain r²SCAN's. The spectrum is of independent electrons on a finer mesh, with the empty bands raised by HSE06's shift. Tauc's line is fitted where α is 100,000 to 400,000 per cm. The index is at 1550 nm, from that spectrum alone. The index leaves out the defects' absorption, below the Tauc gap or under 0.25 eV in r²SCAN. A nearly gapless cell's index can be a fifth from the others'.", "check_against_measurements": {"summary": "Against measurements on chalcogenide films and glasses, this method's mean error, and its root-mean-square error in a change, were: density 3% low and 4% (32 cases, and 1 with no value); Young's modulus 14% low and 20% (32 cases); index 7% high and 11% (18 cases); dielectric constant κ 4% high and 24% (8 cases, and 2 with no value); Tauc gap 22% low and 29% (27 cases). Over amorphous materials of all sorts, they were 1% high and 2% for 50 bond lengths, and 1% high and 13% for 53 coordination numbers. Between like materials the Tauc gap did no better than predicting no change. There were too few cases to judge dielectric constant κ. No formation energy or thermal conductivity was compared.", "properties": {"density": {"bar": "met", "least_change_taken_as_resolved": "10%"}, "Young's modulus": {"bar": "missed, with an error in a change of 20%, against a bar of 13% and 44% for predicting no change", "least_change_taken_as_resolved": "22%"}, "refractive index": {"bar": "missed, with an error in a change of 11%, against a bar of 3.5% and 22% for predicting no change", "least_change_taken_as_resolved": "13%"}, "mean bond length": {"bar": "missed, with an error in a change of 2.7% among films, against a bar of 2% and 22% for predicting no change", "least_change_taken_as_resolved": "4%"}, "mean coordination number": {"bar": "missed, with an error in a change of 13% (15% among films), against a bar of 10% and 69% for predicting no change", "least_change_taken_as_resolved": "17%"}}, "failed": {"Tauc gap, between like materials": "an error in a change of 29%, against a bar of 9% and 24% for predicting no change"}}, "atoms_in_the_cell": {"Ge": 26, "S": 39, "Sb": 32}, "density_g_per_cm3": 4.411, "youngs_modulus_gpa": 27.03, "mean_coordination": 2.907, "mean_bond_length_angstrom": 2.526, "formation_energy_ev_per_atom": -0.087, "static_dielectric_constant": 25.856, "refractive_index": 4.178, "tauc_gap_ev": 0.401, "bulk_modulus_gpa": 22.026, "shear_modulus_gpa": 10.432, "electronic_dielectric_constant": 15.203, "hse06_gap_between_levels_at_gamma_ev": 0.627, "failures": [], "structure_from_the_learned_potential": {"cubic_cell_side_angstrom": 13.771, "positions_angstrom": {"Ge": [[6.09, 5.177, 12.379], [3.485, 0.223, 11.338], [5.665, 13.653, 10.057], [5.446, 0.271, 7.599], [7.089, 4.783, 3.324], [10.096, 2.439, 5.947], [6.854, 12.581, 1.318], [2.434, 1.686, 8.408], [10.119, 5.831, 6.708], [3.803, 8.144, 6.613], [10.452, 12.884, 6.303], [9.285, 7.919, 9.375], [6.448, 10.468, 11.956], [13.652, 1.161, 2.509], [1.391, 10.391, 5.515], [9.608, 7.081, 4.637], [5.445, 7.533, 9.852], [5.146, 1.761, 0.193], [2.054, 4.338, 7.071], [0.341, 7.171, 13.615], [5.385, 1.779, 2.69], [2.185, 3.626, 3.525], [4.051, 6.125, 1.756], [6.381, 8.009, 3.93], [3.674, 8.591, 12.704], [0.197, 12.813, 12.58]], "S": [[5.549, 5.356, 10.057], [0.917, 12.601, 5.162], [3.888, 3.436, 8.181], [3.218, 13.649, 7.445], [6.053, 5.942, 4.877], [3.239, 8.048, 10.33], [0.082, 3.012, 3.773], [1.923, 1.709, 10.565], [8.172, 8.776, 5.069], [0.202, 6.763, 11.332], [11.53, 0.774, 3.185], [6.997, 0.525, 13.572], [1.331, 6.018, 8.285], [10.406, 11.204, 7.703], [12.649, 12.91, 10.74], [2.929, 10.294, 7.165], [11.542, 4.179, 6.541], [5.897, 4.661, 1.484], [7.266, 2.573, 3.774], [11.034, 7.443, 7.929], [1.602, 9.071, 13.523], [5.735, 13.366, 3.131], [8.425, 13.516, 5.533], [8.278, 5.338, 7.881], [3.414, 0.38, 13.619], [13.6, 7.209, 5.805], [12.644, 11.351, 0.087], [3.562, 1.905, 4.039], [6.777, 8.233, 11.538], [2.429, 4.414, 1.518], [4.792, 3.188, 12.338], [4.695, 9.238, 4.644], [2.564, 5.197, 5.084], [5.887, 8.262, 7.833], [10.424, 6.443, 13.155], [3.845, 6.291, 13.161], [9.077, 5.709, 2.895], [11.398, 0.907, 7.15], [0.766, 2.523, 7.193]], "Sb": [[0.004, 7.148, 3.373], [13.655, 11.248, 2.363], [13.617, 1.62, 13.643], [11.357, 8.764, 3.589], [5.062, 11.101, 9.793], [2.305, 5.667, 10.571], [2.014, 9.299, 3.125], [10.148, 5.651, 10.811], [8.528, 3.424, 11.592], [5.261, 10.508, 0.601], [9.521, 12.138, 1.152], [12.551, 4.006, 10.934], [12.137, 4.472, 13.736], [8.221, 2.897, 8.009], [13.703, 9.258, 9.211], [8.345, 13.417, 9.997], [9.603, 3.242, 0.508], [9.52, 9.266, 1.324], [11.077, 9.701, 10.525], [2.401, 11.578, 11.354], [7.885, 10.894, 8.564], [6.599, 11.992, 6.22], [10.725, 1.737, 10.652], [8.945, 11.467, 12.008], [11.71, 8.67, 13.17], [0.609, 12.054, 9.145], [11.196, 12.177, 3.753], [1.862, 13.198, 2.972], [12.839, 9.478, 6.453], [10.865, 0.857, 13.386], [6.757, 8.126, 1.256], [5.812, 2.71, 6.445]]}}, "structure_relaxed_by_dft": {"cubic_cell_side_angstrom": 13.836, "positions_angstrom": {"Ge": [[6.15, 5.296, 12.565], [3.396, 0.283, 11.509], [5.571, 13.728, 10.184], [5.508, 0.222, 7.687], [7.2, 4.755, 3.35], [10.333, 2.506, 5.803], [6.869, 12.666, 1.385], [2.498, 1.629, 8.389], [10.287, 5.853, 6.799], [3.907, 8.217, 6.627], [10.594, 12.957, 6.316], [9.422, 8.275, 9.348], [6.374, 10.565, 12.089], [13.636, 1.25, 2.493], [1.369, 10.499, 5.567], [9.772, 7.012, 4.658], [5.536, 7.633, 9.907], [5.028, 1.805, 0.271], [2.18, 4.344, 7.142], [0.326, 6.997, 0.009], [5.361, 1.796, 2.749], [2.179, 3.647, 3.599], [4.088, 6.153, 1.853], [6.546, 8.005, 3.961], [3.646, 8.678, 12.808], [0.25, 12.986, 12.71]], "S": [[5.663, 5.448, 10.163], [0.807, 12.72, 5.226], [4.002, 3.377, 8.251], [3.275, 13.668, 7.396], [6.21, 5.941, 4.922], [3.328, 8.071, 10.399], [0.034, 3.102, 3.787], [1.848, 1.669, 10.508], [8.36, 8.743, 5.093], [0.447, 6.232, 11.682], [11.536, 0.784, 3.199], [6.726, 0.417, 13.575], [1.445, 5.937, 8.465], [10.459, 11.323, 7.817], [12.805, 12.985, 10.832], [3.07, 10.42, 7.056], [11.702, 4.175, 6.754], [5.939, 4.671, 1.553], [7.312, 2.534, 3.757], [11.189, 7.451, 8.062], [1.515, 8.951, 13.629], [5.699, 13.436, 3.18], [8.528, 13.621, 5.624], [8.421, 5.231, 7.984], [3.125, 0.664, 13.78], [13.779, 7.244, 5.908], [12.79, 11.414, 0.06], [3.539, 1.906, 4.136], [6.912, 8.379, 11.54], [2.498, 4.412, 1.577], [4.838, 3.282, 12.485], [4.847, 9.231, 4.64], [2.629, 5.23, 5.141], [6.01, 8.341, 7.885], [10.048, 6.526, 13.051], [3.993, 6.376, 13.299], [9.217, 5.63, 2.916], [11.64, 0.943, 6.986], [0.888, 2.527, 7.134]], "Sb": [[0.084, 7.175, 3.461], [13.664, 11.391, 2.339], [13.568, 1.717, 13.673], [11.491, 8.778, 3.648], [4.96, 11.186, 9.898], [2.607, 5.588, 10.669], [1.89, 9.45, 3.094], [9.381, 5.671, 10.533], [8.259, 2.966, 11.243], [5.415, 10.426, 0.778], [9.565, 12.354, 0.949], [12.014, 4.419, 10.432], [11.65, 4.558, 13.348], [8.398, 2.727, 7.936], [0.027, 9.183, 9.364], [8.217, 13.682, 10.248], [9.279, 3.145, 0.189], [9.75, 9.419, 1.321], [11.31, 9.864, 10.618], [2.475, 11.616, 11.586], [8.055, 11.114, 8.707], [6.732, 12.046, 6.305], [10.778, 1.783, 10.372], [8.881, 11.555, 12.048], [11.62, 8.465, 13.134], [0.716, 11.99, 9.327], [11.201, 12.221, 3.768], [1.773, 13.35, 3.039], [12.936, 9.477, 6.613], [10.86, 0.954, 13.218], [7.062, 8.112, 1.28], [5.914, 2.651, 6.516]]}}, "run_times": ["melt and quench on a learned NEP in LAMMPS, and an anneal on PET-MAD-S 1.6, 6 runs (97 to 103 atoms): 857 to 1,533 s each on 4 vCPUs (AMD EPYC).", "r²SCAN+rVV10 relaxation in VASP, 6 runs (97 to 103 atoms): 430 to 1,184 s each on 16 vCPUs (AMD EPYC, Intel Xeon).", "r²SCAN response to a field in VASP, with no result: 8,268 s on 16 vCPUs (AMD EPYC).", "r²SCAN+rVV10 elastic constants in VASP, 6 runs (97 to 103 atoms): 626 to 1,091 s each on 16 vCPUs (AMD EPYC, Intel Xeon).", "HSE06 levels in VASP, 4 runs (97 to 103 atoms): 187 to 230 s each on 16 vCPUs (AMD EPYC).", "r²SCAN optical spectrum in VASP, 4 runs (97 to 103 atoms): 399 to 1,127 s each on 16 vCPUs (AMD EPYC, Intel Xeon).", "r²SCAN response to a field in VASP, 3 runs (97 to 103 atoms): 1,870 to 4,198 s each on 16 vCPUs (AMD EPYC, Intel Xeon).", "r²SCAN+rVV10 force constants in VASP, 3 runs (97 to 103 atoms): 432 to 585 s each on 16 vCPUs (AMD EPYC, Intel Xeon)."]}